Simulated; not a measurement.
{"formula": "BaSc2Si3O10", "space_group": "P2_1/m", "property": "vacancy", "of": {"defect": "Sc vacancy", "charge": 0}, "method": {"name": "r²SCAN supercell, relaxed in a fixed cell", "program": "dft", "known_error": "In 25 pure metals the vacancy's energy was 0.3 eV from the measured one on average and up to 1.1 eV off, and five vacancies other than O's in compounds with a gap were 0.2 to 1.1 eV too low; no alloy or metallic compound was checked, and of magnetic compounds only two oxides, whose O vacancies were 0.3 and 0.9 eV too high."}, "notes": ["It is in a supercell of 128 atoms that repeats every 10.7 Å.", "In the compound the chemical potential of Sc is at most its element's, and wherever it is lower, the vacancy costs less by as much.", "Only the neutral defect was calculated, though in a crystal with a gap a charged one may cost less.", "The remaining notes are on the crystal's structure and ground state.", "The gap in r²SCAN is typically 20 to 30% too narrow, by our tests."], "caution": "Some of these results are doubtful; see the notes after them.", "structure": {"cell": {"a": 5.281, "b": 11.948, "c": 6.602, "beta": 107.19}, "sites": [["Ba", "2e", 0.2396, 0.25, 0.4758], ["Sc", "4f", 0.1518, 0.6018, 0.1777], ["Si", "2e", 0.427, 0.25, 0.0121], ["Si", "4f", 0.3028, 0.5537, 0.7104], ["O", "2e", 0.1238, 0.25, 0.8614], ["O", "2e", 0.6539, 0.25, 0.8928], ["O", "4f", 0.102, 0.5424, 0.8577], ["O", "4f", 0.1482, 0.6116, 0.4865], ["O", "4f", 0.4566, 0.0608, 0.6989], ["O", "4f", 0.4587, 0.1424, 0.1686]], "relaxed_in": "r²SCAN", "starting_structure": "a measured one from the Crystallography Open Database"}, "values": {"formation_energy_with_its_atom_put_in_its_element_eV": 15.04, "the_same_with_no_atom_moved_eV": 16.73, "element_as": "hcp Sc (space group P6_3/mmc, ferromagnetic in r²SCAN, unlike the real metal; the moments lower that metal by about 40 meV per Sc atom)", "change_of_net_moment_muB": 1.0}, "ground_state": {"method": "r²SCAN", "program": "dft", "energy_above_hull_meV_per_atom": 0, "magnetic_order": "none"}, "notes_on_the_results": {"notes": ["Relaxing moves the nearest atoms: 6 O by between 0.28 Å inwards and 0.33 Å outwards. That counts only the distance from the site, and the whole move is up to 1.07 Å. The distances that shorten by 0.4 Å or more, to under 3.6 Å, are 1 O–O from 2.78 to 1.49 Å, 1 O–Si from 3.31 to 2.60 Å, 1 O–Si from 4.03 to 2.83 Å, 1 O–O from 3.64 to 2.95 Å, 1 O–O from 4.28 to 3.15 Å, 1 O–O from 4.53 to 3.56 Å and 1 more, which may include new bonds.", "The crystal's gap in r²SCAN is 5.42 eV, and the vacancy leaves 2.0 empty states in it, about 4.1 eV above the valence band, and 1.0 empty states about 0.2 eV above the valence band. Further empty levels lie down to about 0.1 eV under the conduction band, and its filled levels lie up to about 0.2 eV above the valence band.", "Many real oxides, nitrides and halides trap a hole on one or two anions beside a cation's vacancy, and a functional without exact exchange tends to spread it. So such a vacancy's empty levels may lie much deeper in the gap, and nothing here shows that it is a shallow acceptor.", "A learned potential (PET-OMat) gave DFT its first guess, and found no other low minimum by pushing the atoms around this vacancy. Eight further starting structures for DFT had a new bond between two of the vacancy's anions, or one anion moved into the empty site. One of the first kind gave the lowest form. Also relaxed: the same site from a starting structure with an anion in the empty site, 0.32 eV higher (its largest move is O's 1.64 Å, its shortest new contact is O–O at 1.34 Å and its highest filled level lies about 1.0 eV above the valence band); the same site from its first guess, 0.33 eV higher (its largest move is O's 0.50 Å); the same site from a starting structure with bonded anions, 0.36 eV higher (its largest move is O's 1.21 Å and its shortest new contact is O–O at 1.47 Å); the same site from a starting structure with an anion in the empty site, 0.58 eV higher; the same site from a starting structure with an anion in the empty site, 2.74 eV higher."]}, "run_times": {"this_property": ["The learned potential PET-OMat, relaxations of a supercell with a vacancy (127 atoms, 1 defect position): 3.8 min on 16 vCPUs (AMD EPYC).", "r²SCAN relaxation in a fixed cell, 21 runs (4 k-points): from 28 s (128 atoms, 6 steps) to 5.0 min (127 atoms, spin-polarised, 17 steps) on 16 vCPUs (AMD EPYC), summing to 45 min.", "r²SCAN single point, 28 runs: from 16 s (32 atoms, 48 k-points) to 2.1 min (127 atoms, 12 k-points, spin-polarised) on 16 vCPUs (AMD EPYC), summing to 30 min.", "r²SCAN single point (32 atoms, 16 k-points): 16 s on 4 vCPUs (AMD EPYC).", "Together these used 21 vCPU-hours.", "Its runs, timed or not, include those on the perfect crystal, but not any shared ones behind its element's energy."]}}